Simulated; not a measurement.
{"formula": "CaMg14CoO16", "space_group": "P4/mmm", "property": "lattice thermal conductivity", "of": {"temperature_K": 300}, "method": {"name": "the phonons' Boltzmann equation with three-phonon, four-phonon and isotope scattering but none by spins, and wave-like tunnelling between branches, on forces from r²SCAN+U", "program": "The DFT code, phono3py 4.13 and FourPhonon 1.3, with our own scripts for the force constants", "known_error": "In our test of r²SCAN near 300 K on 44 crystals that are bonded in three dimensions, it lay typically 13% above single crystals' measured values and 50% above polycrystals', and one in ten was off by a factor of 2. None of those was a metal or a magnet, or held hydrogen."}, "notes": ["Ca and Mg are ordered here on sites with like surroundings, over which a real sample may mix them at random. The conductivity is the ordered model's. Scattering by disorder is left out, so the disordered alloy's may be several times lower, above all where it mixes unlike masses.", "The conductivity is a mean over directions, for the perfect lattice as it is at 0 K, whether or not that survives to this temperature.", "The force constants were fitted to the forces in 22 randomly displaced supercells, with Born charges found by perturbation theory with PBEsol+U, on the crystal as relaxed in that, with a U of 3.32 eV on Co.", "The strongest bonds set the cubic forces' share, which says little of a loosely held atom.", "The carriers' medians are weighted by the heat that each mode carries, and that of the free path needn't be the product of the other two. These medians follow whichever modes still carry the heat, so more scattering can raise them.", "Branches are counted from the lowest at each wavevector.", "The phonons' mesh has 175 wavevectors, and a listed mode's share of the heat is that of all its equivalent wavevectors together. The modes nearest Γ also stand for the longer waves that the mesh misses, so their shares, and those of the lowest frequencies, depend on the mesh.", "Tunnelling between branches is in the conductivity, and is left out of the shares of the heat and of the medians.", "This cell is nearly made up of copies of a smaller one, whose branches it folds together, so tunnelling's share isn't settled. In our test, on structures that a learned potential relaxed and with its forces, practically pure MgO, Si and AlN in cells of 16 to 64 atoms got 11 to 25% less conductivity than in their own cells, and up to 22% of it counted as tunnelling, against under 1%.", "An element's sites are numbered in the order in which the structure lists them.", "The heat capacity and the diffusivity too are the vibrations' alone.", "Wavevectors q are in the reciprocal axes of the conventional cell.", "The remaining notes are on the crystal's structure and ground state.", "In our tests on oxides, the gap in r²SCAN with a U missed measured ones by 0.5 eV on average, and was about as often too wide as too narrow.", "r²SCAN+U can choose the wrong magnetic order, or give one to a crystal that really has none."], "structure": {"cell": {"a": 8.498, "c": 4.273}, "sites": [["Ca", "1a", 0, 0, 0], ["Mg", "2f", 0, 0.5, 0], ["Mg", "4j", 0.2535, 0.2535, 0], ["Mg", "4m", 0.256, 0, 0.5], ["Mg", "4o", 0.2509, 0.5, 0.5], ["Co", "1c", 0.5, 0.5, 0], ["O", "1b", 0, 0, 0.5], ["O", "1d", 0.5, 0.5, 0.5], ["O", "2e", 0, 0.5, 0.5], ["O", "4k", 0.2505, 0.2505, 0.5], ["O", "4l", 0.2636, 0, 0], ["O", "4n", 0.2496, 0.5, 0]], "relaxed_in": "r²SCAN+U (U = 2.3 eV on Co)", "starting_structure": "a calculated one from the Materials Project"}, "values": {"conductivity_W_per_m_K": 21, "conductivity_by_axis_W_per_m_K": {"a": 21, "b": 21, "c": 20}, "isotopically_pure_conductivity_W_per_m_K": 21, "conductivity_in_100_nm_grains_W_per_m_K": 9.8, "conductivity_by_axis_within_one_100_nm_grain_W_per_m_K": {"a": 9.4, "b": 9.4, "c": 11}, "frequency_below_which_heat_is_carried_in_100_nm_grains_cm-1": {"50%": 144, "90%": 353}, "percent_of_heat_by_the_lowest_three_branches_in_100_nm_grains": 53, "lattice_thermal_diffusivity_mm2_per_s": 6.4, "isochoric_heat_capacity_MJ_per_m3_K": 3.25, "heat_carriers": {"median_free_path_nm": 160, "median_speed_km_per_s": 5.8, "median_lifetime_ps": 28, "percent_of_heat_capacity_that_carries_half_the_heat": 0.31}, "frequency_below_which_heat_is_carried_cm-1": {"50%": 89, "90%": 254}, "percent_of_heat_by_frequency_cm-1": {"0 to 50": 22, "50 to 100": 32, "100 to 150": 21, "150 to 200": 10, "200 to 250": 4, "250 to 300": 3, "300 to 350": 2, "over 350": 5}, "percent_of_heat_by_branch": {"1": 23, "2": 43, "3": 10, "4": 5, "5": 3, "6": 1, "7 to 96": 15}, "modes_that_carry_the_most_heat": [{"branch": 1, "at": "q = (1/5, 0, 0)", "equivalent_wavevectors": 4, "frequency_cm-1": 47, "speed_km_per_s": 5.9, "lifetime_ps": 140, "percent_of_heat": 12.1}, {"branch": 2, "at": "q = (1/5, 0, 0)", "equivalent_wavevectors": 4, "frequency_cm-1": 48, "speed_km_per_s": 6.0, "lifetime_ps": 120, "percent_of_heat": 10.3}, {"branch": 2, "at": "q = (1/5, 0, 1/7)", "equivalent_wavevectors": 8, "frequency_cm-1": 82, "speed_km_per_s": 5.9, "lifetime_ps": 43, "percent_of_heat": 8.3}, {"branch": 2, "at": "q = (1/5, 1/5, 0)", "equivalent_wavevectors": 4, "frequency_cm-1": 67, "speed_km_per_s": 6.0, "lifetime_ps": 74, "percent_of_heat": 5.9}, {"branch": 1, "at": "q = (0, 0, 1/7)", "equivalent_wavevectors": 2, "frequency_cm-1": 67, "speed_km_per_s": 5.8, "lifetime_ps": 71, "percent_of_heat": 4.4}, {"branch": 2, "at": "q = (0, 0, 1/7)", "equivalent_wavevectors": 2, "frequency_cm-1": 67, "speed_km_per_s": 5.8, "lifetime_ps": 71, "percent_of_heat": 4.4}, {"branch": 2, "at": "q = (2/5, 1/5, 0)", "equivalent_wavevectors": 8, "frequency_cm-1": 104, "speed_km_per_s": 5.6, "lifetime_ps": 29, "percent_of_heat": 3.4}, {"branch": 2, "at": "q = (2/5, 0, 1/7)", "equivalent_wavevectors": 8, "frequency_cm-1": 115, "speed_km_per_s": 5.7, "lifetime_ps": 23, "percent_of_heat": 2.8}], "heat_capacity_weighted_anharmonic_linewidth_percent_of_frequency": 1.0, "cubic_forces_at_classical_thermal_displacements_percent_of_harmonic": 13, "four_phonon_percent_of_heat_carrying_phonons_scattering": 5, "tunnelling_percent_of_conductivity": null}, "ground_state": {"method": "r²SCAN+U", "program": "dft", "energy_above_hull_meV_per_atom": 37, "magnetic_order": "antiferromagnetic"}, "notes_on_the_results": {"notes": ["The forces are those of the antiferromagnetic state that was calculated, at 0 K. Its spins or orbitals then have less symmetry than the crystal, so the fit averages the force constants over their domains, and misses the harmonic forces by 1.3%. Heat that the spins carry is left out, and so is their scattering of phonons. That scattering would lower the lattice's part, above all where the spins are disordered. In our test at 300 K, MnF₂, MnO and MnTe, and NiO and Fe₂O₃ with a U, came out at 0.7 to 1.4 times their measured conductivities, but Cr₂O₃ at 3.4 times.", "The conductivity would be 6% higher without four-phonon scattering, and unchanged in the relaxation-time approximation.", "Our own correction for the longest sound waves, which phono3py's mesh samples poorly, gives 19% of the conductivity.", "The grains' walls are taken to scatter every phonon. The conductivity in grains includes 1.2 W/(m K) of tunnelling, which was calculated again with the walls' scattering added to the modes' widths. The values by axis within one grain include tunnelling.", "Tunnelling isn't calculated again for the mean values without four-phonon scattering and with one isotope of each element, but is held at 1.2 W/(m K).", "By the fitted force constants, the lowest optical mode at Γ is 166 cm⁻¹, moving the atoms mostly along c, with 51% of its kinetic energy on Co, 18% on Ca, 16% on Mg (11% on Mg3) and 15% on O; and the lowest mode of the waves that double the cell, at X, is 110 cm⁻¹, moving the atoms mostly along c, with 44% of its kinetic energy on Mg (20% on Mg4 and 13% on Mg2), 32% on O (12% on O6) and 24% on Co. A mode can be low because its atoms are heavy, so these shares needn't show which atom is held most loosely.", "A separate calculation of its harmonic spectrum, by frozen waves, found no imaginary mode at its own wavevectors."]}, "run_times": {"this_property": ["Drawing of randomly displaced supercells: 7 s on 4 vCPUs (AMD EPYC).", "r²SCAN+U single point, 26 runs (spin-polarised): from 63 s (192 atoms, 2 k-points) to 59 min (320 atoms, 4 k-points) on 16 vCPUs, summing to 3.3 h.", "PBEsol+U single point, 2 runs (64 atoms, 16 k-points, spin-polarised): 30 to 31 s each on 16 vCPUs (Intel Xeon).", "PBEsol+U search for the lowest filling of the orbitals (64 atoms, 4 k-points, spin-polarised, light settings): 2.1 min on 16 vCPUs (Intel Xeon).", "PBEsol+U relaxation, 2 runs (64 atoms, spin-polarised): 23 s (16 k-points, 5 steps) and 84 s (54 k-points, 2 steps) on 16 vCPUs.", "PBEsol+U single point with band energies, 2 runs (64 atoms, 54 k-points, spin-polarised): 38 s (bands at 16 k-points) and 2.5 min (bands at 48 k-points) on 16 vCPUs (Intel Xeon).", "PBEsol+U DFPT permittivity and Born charges with their ground state (64 atoms, 32 k-points, further k-points of its own for the field's response, spin-polarised): 4.6 min on 16 vCPUs (AMD EPYC).", "phono3py and FourPhonon, phonon Boltzmann transport with three-phonon scattering and randomly sampled four-phonon processes, after a fit of force constants to given forces (32 atoms, 175 three-phonon q-points): 4.5 min on 16 vCPUs (AMD EPYC).", "Together these used 57 vCPU-hours."]}}